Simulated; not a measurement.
{"formula": "La3CoWO6S3", "space_group": "P6_3/m", "property": "point defect", "of": {"defect": "O vacancy"}, "method": {"name": "r²SCAN supercell at one k-point, searched from several starting structures in PBEsol, corrected for its size, and set against HSE06's band edges", "program": "VASP 6.6.1, with our DFT code for the band edges and the permittivity, and pydefect 0.10.1 for the correction", "known_error": "Seven anion vacancies' levels were 0.6 eV from measured ones on average; formation energies were 0.5 eV off for Schottky and Frenkel pairs, nearly all in halides, and a like calculation of neutral oxygen vacancies was 0.8 eV off."}, "notes": ["Charges from +2 to 0 were calculated, in a supercell of 84 atoms whose images lie 10.9 Å apart. There, at one mean-value k-point, away from Γ, VASP relaxed four defect structures with PBEsol, and then, with r²SCAN, the best at each charge that the defect held. A relaxation stops, often at its first step in the second functional, once it is predicted to gain under 4 meV more in the first or 8 meV in the second, and that gain is counted. One that runs out of steps may have up to 50 meV left. The size correction (after Kumagai and Oba) uses a static permittivity of 22 to 25 by axis.", "The remaining notes are on the crystal's structure and ground state.", "The gap in r²SCAN is typically 20 to 30% too narrow, by our tests."], "caution": "Some of these results are doubtful; see the notes after them.", "structure": {"cell": {"a": 9.385, "c": 5.539}, "sites": [["La", "6h", 0.4055, 0.09, 0.25], ["Co", "2b", 0, 0, 0], ["W", "2c", "1/3", "2/3", 0.25], ["O", "12i", 0.1626, 0.5265, 0.0259], ["S", "6h", 0.0441, 0.8318, 0.25]], "relaxed_in": "r²SCAN", "starting_structure": "a calculated one from the Alexandria database"}, "values": {"host_band_gap_eV": 1.98, "stable_charges": [2, 1], "further_charges_may_be_stable": true, "transition_levels": [{"charges": "+2/+1", "above_valence_band_eV": null, "below_conduction_band_eV": null}], "formation_energy_with_fermi_level_at_valence_band_top_eV": {"+2": -1.21, "+1": null}, "formation_energy_with_fermi_level_in_mid_gap_eV": 0.77, "growth_for_these_energies": {"favours_the_defect": "most", "chemical_potentials_from_elements_at_0_K_eV": {"O": -3.16}, "in_equilibrium_with": ["elemental Co", "solid WS₂ from the Materials Project", "solid La₂O₂S from the Materials Project", "solid La₂W₂O₉ (structure by analogy)"]}, "opposite_growth": {"chemical_potentials_from_elements_at_0_K_eV": {"O": -2.25}, "in_equilibrium_with": ["solid La₂W₂O₉ (structure by analogy)", "solid CoS₂ from the Materials Project", "solid La₂O₂(SO₄) from the Materials Project"], "adds_to_formation_energy_eV": 0.91}, "unpaired_electrons": {"+2": 0, "+1": 1}}, "ground_state": {"method": "r²SCAN", "program": "our DFT code", "energy_above_hull_meV_per_atom": 0, "magnetic_order": "none"}, "notes_on_the_results": {"notes": ["Aligned by the mean electrostatic potential, HSE06's valence-band top lies 0.27 eV below r²SCAN's, and its conduction-band bottom 0.44 eV above r²SCAN's, whose gap is 1.26 eV with the supercell's settings. These values leave out spin–orbit coupling, which hardly changes the ground state's gap. Unless it is said below, a deep level stays put while those edges move, so its depth changes by that edge's shift.", "It isn't known whether the defect can turn negative.", "At a charge of +2, its nearest W (at first 1.93 Å away) moves about 0.25 Å outwards. At a charge of +1 the defect has the localised electron. 45% of its orbital is on one Co, with 19% in all on two more Co nearby. The first Co's 6 bonds to S, of 2.28 to 2.34 Å, change by between −0.02 and +0.12 Å.", "The following capture's numbers are only for information, and aren't settled, since the energy of one of its two charges isn't. At a charge of +1 the defect can capture a hole from the valence-band top, which frees 1.31 eV. The atoms then move, by 1.9 amu^½ Å in mass-weighted distance, and give 0.33 eV to phonons, so the emission peaks at 0.97 eV. Of that relaxation, 0.14 eV is the correction for the cell's size, mostly for the ions' polarisation beyond it. The motion and its forces are only those within the cell. By the forces that set off that motion, the phonons' mean energy is 34 meV, and so the Huang–Rhys factor is 10.0. That makes the band 0.25 eV wide at half its height in the cold, and 0.33 eV at 300 K. The two states' parabolas cross 0.71 eV up, which is the classical barrier to capture without light. Any error in HSE06's gap passes into these energies.", "At a charge of +1 the electron is loosely trapped. In our tests such ones came out up to 1.1 eV deeper than in HSE06, so that charge's energy and levels aren't settled. At a charge of 0 no state was found that holds the electron tightly, but it may well trap itself on Co, so that charge's energy and levels aren't settled. Whether a charge more negative than +1 is stable isn't known, since that turns on an energy that this method can't give.", "These numbers aren't settled, and are only for information. With the Fermi level at the valence-band top, the formation energy came out at 0.10 eV at a charge of +1 and 2.00 eV or less at 0. A bound isn't a run's energy, but that of the next charge with a weakly bound carrier added. A localised carrier's energy is from an orbital of the distorted cell without it, and moves with its band edge from r²SCAN to HSE06. Counted from the valence-band top, the runs put the level (+2/+1) at 1.31 eV.", "O₂ is taken as no richer than at 1000 K and 1 bar, and all else is at 0 K. With the Fermi level less than 0.60 eV above the valence-band top its energy is below zero, so it would form until it had pushed the Fermi level back.", "The host's Co may turn high-spin beside a defect, which wasn't sought, so lower states may have been missed. HSE06 may make the gap of a non-magnetic compound of Co far too wide, as it does pyrite's by over 1 eV, so levels may lie nearer one edge or both than is given. The edges' error also passes into the formation energies of charged states, and of those with a shallow or localised carrier."]}, "run_times": {"this_property": ["Our DFT code, HSE06 single point with band energies (28 atoms, 45 k-points, bands at 3 k-points): 6.4 min on 16 vCPUs (AMD EPYC).", "Our DFT code, r²SCAN single point with band energies (28 atoms, 54 k-points, bands at 4 k-points): 25 s on 4 vCPUs (AMD EPYC).", "Our DFT code, r²SCAN DFPT Γ-point phonons, permittivity and Born charges with their ground state (28 atoms, 96 k-points, further k-points of its own for the field's response): 2.5 min on 16 vCPUs (AMD EPYC).", "pydefect, finite-size charge corrections, 11 runs: 2 to 7 s each on 4 vCPUs (AMD EPYC), summing to 36 s.", "Its runs, timed or not, include those on the perfect crystal, and any on an element, but not those behind its hull of competing phases."]}}